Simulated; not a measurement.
{"formula": "Ba8Bi10O27", "space_group": "R-3", "property": "surface energy and work function", "of": {"face": "(1 0 -1 1)", "terminations": ["O (out of BiO), with O at 0.15 Å and Ba at 0.62 Å beneath it as cut", "O, with O at 0.11 Å, Bi (out of BiO) at 0.43 Å and O at 0.66 Å beneath it as cut"]}, "method": {"name": "r²SCAN on a slab", "program": "dft"}, "notes": ["The cut isn't flat, but goes round some atoms.", "The slab's two sides differ, so its energy and stress are their means, and any pair of numbers is in the order of the terminations.", "The slab is bare and stoichiometric. A learned potential (PET-OMat) chose its cut and starting positions, from which r²SCAN relaxed it, with its middle held.", "The values leave out spin–orbit coupling."], "caution": "Some of these results are doubtful; see the notes after them.", "values": {"mean_surface_energy_J_per_m2": null, "work_function_eV": null}, "structure": {"cell": {"a": 10.747, "c": 22.488}, "sites": [["Ba", "6c", 0, 0, 0.1622], ["Ba", "18f", 0.0035, 0.341, 0.6074], ["Bi", "3a", 0, 0, 0], ["Bi", "3b", 0, 0, 0.5], ["Bi", "6c", 0, 0, 0.3418], ["Bi", "18f", 0.0006, 0.3311, 0.4443], ["O", "9d", 0.5, 0, 0.5], ["O", "18f", 0.0126, 0.8136, 0.2928], ["O", "18f", 0.0178, 0.1701, 0.0565], ["O", "18f", 0.0266, 0.5043, 0.8423], ["O", "18f", 0.0444, 0.8784, 0.5863]], "relaxed_in": "r²SCAN", "starting_structure": "a calculated one from the Alexandria database", "slab": {"atoms": 90, "thickness_A": 17.2, "surface_cell": {"a": 9.73, "b": 9.73, "gamma": 113.0}}}, "ground_state": {"method": "r²SCAN", "program": "dft", "energy_above_hull_meV_per_atom": 78, "magnetic_order": "none"}, "notes_on_the_results": {"notes": ["More than 3.5 Å below the face, neighbouring atoms move 0.6 Å against each other as the slab relaxes, so it may no longer be a piece of this crystal. So its figures are unreliable, and none is given as a value.", "The cut breaks 12.6 Ba–O (2.75 to 3.23 Å) and 8.0 Bi–O (2.16 to 2.35 Å) bonds per nm², besides 2.3 Ba–O (3.60 Å) contacts, for the two new faces together.", "The remaining notes are on the crystal's structure and ground state.", "The ground state's bands, in r²SCAN, touch or overlap only slightly, and that functional can close a real gap."], "on_the_method": {"known_error": "None applies, since it gives no value."}}, "run_times": {"this_property": ["The learned potential PET-OMat, first guess at the structure, which DFT may not use (45 atoms): 15 s on 4 vCPUs (AMD EPYC).", "The learned potential PET-OMat, screening and relaxations of candidate slabs, 4 runs: from 2.4 min (at most 112 atoms, 1 face) to 16 min (at most 200 atoms, 10 faces) on 16 vCPUs (Intel Xeon), summing to 27 min.", "r²SCAN relaxation in a fixed cell, 6 runs (90 atoms, 16 k-points, cell with vacuum): from 90 s (8 steps) to 7.1 min (17 steps) on 16 vCPUs (AMD EPYC), summing to 23 min.", "r²SCAN single point, 9 runs: from 70 s to 6.6 min (both of those: 90 atoms, 36 k-points, cell with vacuum) on 16 vCPUs, summing to 33 min.", "Together these used 22 vCPU-hours.", "These runs were for 6 cuts of its faces together."]}}